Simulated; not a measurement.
{"formula": "CePt4In", "space_group": "F-43m", "property": "optical response and colour of a metal", "method": {"name": "r²SCAN", "program": "dft", "known_error": "In our tests on 21 metals, its reflectance near 633 nm missed the measured one by 4 percentage points in the median, but by 19 to 28 in copper, TiN and AuAl₂, and in an earlier test by 38 in VN."}, "notes": ["The spectrum is that of independent particles, without local fields or spin–orbit coupling. The free electrons' damping isn't calculated, but taken as 0.1 eV. The transitions between bands are smeared by 0.1 eV, and their lifetimes, which would smooth peaks and dips, are left out.", "A reflectance is a flat surface's at normal incidence, and the colour is that of its mirror reflection in daylight. They and ε are means over polarisations. The film is free-standing and has that mean ε, and the sunlight is AM1.5G. The sphere is far smaller than the wavelength, and a value for a range is a mean over photon energy. The dip is the lowest clear local minimum from 390 to 750 nm, and its place is only rough.", "Correlation, which makes the electrons of a narrow f band heavier, is left out, so the real plasma energies are probably lower. r²SCAN misplaces the f levels of Ce, so the transitions from or to them are unreliable.", "The lowest plasmon is taken as the first energy at which ε₁ rises through zero with an ε₂ under 2, or under 5 if that zero is sharp. The strongest peak of energy loss can lie far higher. Over 8 eV ε₁ often grazes zero, so the plasmon can be many eV wide, and another zero could have counted. Its energy hasn't been tested against measurement.", "The remaining notes are on the crystal's structure and ground state.", "r²SCAN leaves the 4f electron of trivalent Ce at the Fermi level, which can make an insulator a metal. A partly filled 4f shell has several states in r²SCAN, and a calculation can end in one that is up to 0.1 eV per atom above the lowest."], "caution": "The crystal's structure or ground state is in some doubt; see the notes after the results.", "values": {"unscreened_plasma_energy_of_free_electrons_eV": 2.73, "lowest_plasmon_eV": 12.4, "interband_onset_eV": null, "reflectance_percent": {"450 nm": 57, "550 nm": 55, "633 nm": 54, "650 nm": 52}, "permittivity_at_633_nm": {"ε1": 8.5, "ε2": 25}, "dip_in_reflectance": {"wavelength_nm": 670, "reflectance_percent": 51}, "interband_ε2": {"0.5 eV": 83, "0.75 eV": 62, "1 eV": 40, "1.25 eV": 27, "1.5 eV": 36, "2 eV": 27, "3 eV": 18, "5 eV": 9.6}, "colour_CIELAB": {"L*": 79, "a*": 1, "b*": -2, "C*": 2}, "sunlight_absorbed_by_an_opaque_piece_percent": 42, "daylight_through_a_10_nm_film_percent": 17, "absorption_of_a_small_sphere_in_water_um2_per_um3": {"400 to 700 nm": 11, "700 to 1350 nm": 4.3}, "mean_interband_ε2_from_800_to_2500_nm": 48}, "structure": {"cell": {"a": 7.621}, "sites": [["Ce", "4a", 0, 0, 0], ["Pt", "16e", 0.6244, 0.6244, 0.6244], ["In", "4c", 0.25, 0.25, 0.25]], "relaxed_in": "r²SCAN", "starting_structure": "a calculated one from the Materials Project"}, "ground_state": {"method": "r²SCAN", "program": "dft", "energy_above_hull_meV_per_atom": 7, "magnetic_order": "none", "kind_of_order_is_decided_in_this_method": false}, "notes_on_the_results": {"notes": ["The mean ε₁ first rises through zero at 0.29 eV, but with an ε₂ of 65 that is too damped to count as a plasmon. The lowest zero that is sharp, or has little loss, is the plasmon at 12.40 eV.", "Up to 8 eV, the mean ε₂ of the transitions between bands has local peaks of 91 at 0.6 eV and 7.4 at 6.9 eV. It is already over 1 at 0.3 eV, the lowest energy that is looked at, so no onset is given. A clear window, in which it stays under 1 just above the plasmon, is looked for only where the plasmon lies under 5 eV.", "Between 0.5 and 5 eV, a small sphere of it in water absorbs with its most prominent peak at 1.80 eV, where its cross-section for each volume is 8.3 μm² per μm³ and ε is 3.3 + 21i. By 5 eV that cross-section has risen further, to 56. The sphere's plasmon needs ε₁ near −3.5 and a small ε₂.", "The remaining notes are on the crystal's structure and ground state.", "A rougher run with a net moment of 1 μB held in the primitive cell lay 13.4 meV per atom lower, so a state with moments probably lies lower."]}, "run_times": {"this_property": ["r²SCAN single point with independent-particle optics (6 atoms, 8×8×8 k-mesh, 65 empty bands): 3.2 min on 4 vCPUs (AMD EPYC)."]}}